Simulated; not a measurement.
{"formula": "Na8OBr3Cl3", "space_group": "R-3m", "property": "relaxed structure and formation energy", "method": {"name": "r²SCAN+rVV10", "program": "dft"}, "notes": ["A learned potential took the relaxation's first steps, and DFT finished it. No distortion of lower symmetry was looked for, except any that an order of spins or orbitals brings, so the crystal may be unstable against one.", "The hull is built from a list of measured and predicted phases of these elements, in the same method. Most of those were relaxed by a learned potential and then loosely by DFT, which in a few left the potential's cell as it was.", "A label such as Na1 counts that element's sites, in the structure's order.", "The formation energy is relative to bcc Na, O₂ molecules, solid Br₂ and Cl₂ molecules.", "Our list of phases has no other structure of this formula, so none was compared.", "The gap in r²SCAN+rVV10 is typically 20 to 30% too narrow, by our tests."], "structure": {"cell": {"a": 7.945, "c": 19.981}, "sites": [["Na", "6c", 0, 0, 0.2552], ["Na", "18h", 0.1358, 0.8642, 0.0645], ["O", "3a", 0, 0, 0], ["Br", "9d", 0.5, 0, 0.5], ["Cl", "9e", 0.5, 0, 0]], "relaxed_in": "r²SCAN+rVV10", "before_relaxation": {"source": "a calculated one from the Alexandria database", "space_group": "R-3m", "cell": {"a": 8.127, "c": 20.366}, "sites": [["Na", "6c", 0, 0, 0.2552], ["Na", "18h", 0.1352, 0.8648, 0.064], ["O", "3a", 0, 0, 0], ["Br", "9d", 0.5, 0, 0.5], ["Cl", "9e", 0.5, 0, 0]]}}, "values": {"formation_energy_eV_per_atom": -1.823, "energy_above_hull_meV_per_atom": 40, "cohesive_energy_eV_per_atom": 3.18, "band_gap_eV": 2.77, "gap_is_direct": true, "least_direct_gap_eV": 2.77, "density_g_per_cm3": 2.49, "volume_Å3_per_atom": 24.27, "magnetic_order": "none", "dimensions_of_bonding": 3, "is_polar": false, "nearest_neighbours_Å": {"Na–O": 2.27, "Na–Cl": 2.77, "Na–Br": 2.9}, "neighbours": {"Na1": "3 Cl at 2.77 Å and 3 Br at 2.90 Å [NaCl₃Br₃ octahedron]", "Na2": "1 O at 2.27 Å, 2 Cl at 2.84 Å and 2 Br at 2.94 Å [NaOCl₂Br₂ square pyramid]", "O": "6 Na at 2.27 Å", "Br": "6 Na (2 at 2.90 and 4 at 2.94 Å)", "Cl": "6 Na (2 at 2.77 and 4 at 2.84 Å)"}, "shortest_distances_of_other_pairs_Å": {"Na–Na": 3.18}, "lowest_mixture_of_other_formulas": [{"formula": "NaCl", "space_group": "Fm-3m", "share_of_atoms": 0.4, "formation_energy_eV_per_atom": -2.147, "structure_is_from": "the Materials Project"}, {"formula": "Na3OBr", "space_group": "Pm-3m", "share_of_atoms": 0.333, "formation_energy_eV_per_atom": -1.572, "structure_is_from": "the Materials Project"}, {"formula": "NaBr", "space_group": "Fm-3m", "share_of_atoms": 0.267, "formation_energy_eV_per_atom": -1.8, "structure_is_from": "the Materials Project"}], "energy_above_that_mixture_meV_per_atom": 40}, "notes_on_the_results": {"notes": ["Through its 3 Br and 3 Cl, Na1 shares edges with 12 Na, and corners with 6 Na (Na–Cl/Br–Na 180°). Through its 1 O, 2 Br and 2 Cl, Na2 shares edges with 8 Na, and corners with 9 Na (Na–O/Cl/Br–Na 112 to 180°).", "No moments survive from a start with parallel spins.", "The band gap is direct, at Γ."], "on_the_method": {"known_error": "On compounds with a large volume per atom in our tests, it missed measured formation enthalpies by 0.06 eV per atom and volumes by 1.7% on average. Its competing phases and elements may have used any of our builds. Put on one zero, their energies agreed within 0.13 meV per atom in nine of ten, but about one magnetic run in fifty ended in another state."}}, "run_times": {"relaxation_and_ground_state": ["The learned potential PET-MAD, first guess at the structure, which DFT may not use (15 atoms): 11 s on 4 vCPUs (Intel Xeon).", "r²SCAN+rVV10 single point, 2 runs (15 atoms): 6 s (3×3×3 k-mesh, spin-polarised) and 7 s (5×5×5 k-mesh) on 4 vCPUs (AMD EPYC).", "r²SCAN+rVV10 relaxation (15 atoms, 3×3×3 k-mesh, 4 steps): 8 s on 4 vCPUs (AMD EPYC).", "r²SCAN+rVV10 single point with band energies (15 atoms, 3×3×3 k-mesh, bands at 39 k-points): 17 s on 16 vCPUs (Intel Xeon).", "r²SCAN+rVV10 single point with band energies (15 atoms, 3×3×3 k-mesh, bands at 3 k-points): 8 s on 4 vCPUs (Intel Xeon).", "Together these used 7.2 vCPU-minutes."]}}